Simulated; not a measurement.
{"formula": "La5O2NS4", "space_group": "C2/m", "property": "surface energy and band edges", "of": {"face": "(0 0 1)", "terminations": ["half a plane of S, with S at 0.66 Å and La at 1.27 Å beneath it as cut", "half a plane of S, with LaS at 2.02 Å beneath it as cut"]}, "method": {"name": "r²SCAN on a slab, with HSE06 for the band edges that are marked so", "program": "dft", "known_error": "In our tests on ten faces, ionisation energies were on average 0.4 eV off in HSE06 and 0.8 in r²SCAN, and up to 1.1 and 1.7 too low (MgO), and seven faces' affinities 0.3 and 0.4 eV off on average, and up to 0.9 and 1.2; the surface energy is untested."}, "notes": ["The cut leaves half of one plane on each side, and a face that ends in a whole plane can have very different values.", "The cut breaks 15.5 La–S (2.93 to 3.33 Å) bonds per nm², for the two new faces together.", "The slab's two sides differ, so its energy and stress are their means, and any pair of numbers is in the order of the terminations.", "The slab is bare and stoichiometric. A learned potential (PET-OMat) chose its cut and starting positions, from which r²SCAN relaxed it, with its middle held. A reconstruction may have been missed.", "The remaining notes are on the crystal's structure and ground state.", "The gap in r²SCAN is typically 20 to 30% too narrow, by our tests."], "values": {"mean_surface_energy_J_per_m2": 0.67, "ionisation_energy_eV": [5.57, 5.19], "electron_affinity_eV": [3.86, 3.48], "ionisation_energy_hse06_eV": [5.95, 5.59], "electron_affinity_hse06_eV": [3.68, 3.32], "mean_tensile_surface_stress_averaged_over_directions_N_per_m": 0.4, "outer_atoms_move_out_from_slab_middle_A": [{"S": -0.27}, {"S": -0.39}]}, "structure": {"cell": {"a": 15.785, "b": 4.097, "c": 16.789, "beta": 101.03}, "sites": [["La", "4i", 0.0165, 0, 0.1673], ["La", "4i", 0.0777, 0, 0.5933], ["La", "4i", 0.2666, 0, 0.2064], ["La", "4i", 0.3591, 0, 0.5859], ["La", "4i", 0.3756, 0, 0.9755], ["O", "4i", 0.138, 0, 0.0964], ["O", "4i", 0.4966, 0, 0.0857], ["N", "4i", 0.0728, 0, 0.4504], ["S", "4i", 0.1786, 0, 0.9005], ["S", "4i", 0.2869, 0, 0.4057], ["S", "4i", 0.3426, 0, 0.7567], ["S", "4i", 0.453, 0, 0.2835]], "relaxed_in": "r²SCAN", "starting_structure": "a calculated one from the Materials Project", "slab": {"atoms": 96, "thickness_A": 33.0, "surface_cell": {"a": 8.15, "b": 8.19, "gamma": 75.4}}}, "ground_state": {"method": "r²SCAN", "program": "dft", "energy_above_hull_meV_per_atom": 3, "magnetic_order": "none"}, "run_times": {"this_property": ["The learned potential PET-OMat, first guess at the structure, which DFT may not use (24 atoms): 10 s on 4 vCPUs (AMD EPYC).", "The learned potential PET-OMat, screening and relaxations of candidate slabs, 3 runs (at most 128 atoms): from 74 s (1 face) to 11 min (17 faces) on 16 vCPUs (AMD EPYC), summing to 14 min.", "r²SCAN relaxation in a fixed cell, 8 runs (cell with vacuum): from 37 s (48 atoms, 4 k-points, 7 steps) to 4.6 min (192 atoms, 2 k-points, 6 steps) on 16 vCPUs (AMD EPYC), summing to 12 min.", "r²SCAN single point, 13 runs: from 15 s (24 atoms, 48 k-points) to 4.8 min (192 atoms, 4 k-points, cell with vacuum) on 16 vCPUs (AMD EPYC), summing to 18 min.", "r²SCAN single point, 3 runs: from 65 s (24 atoms, 40 k-points) to 69 s (48 atoms, 3 k-points, cell with vacuum) on 4 vCPUs (AMD EPYC), summing to 3.3 min.", "r²SCAN single point with band energies, 4 runs (cell with vacuum): from 1.7 min (72 atoms, 10 k-points, bands at 14 k-points) to 11 min (192 atoms, 4 k-points, bands at 14 k-points) on 16 vCPUs (AMD EPYC), summing to 19 min.", "r²SCAN single point with band energies, 2 runs (24 atoms, bands at 1 k-point): 27 s (15 k-points) and 29 s (24 k-points) on 4 vCPUs (AMD EPYC).", "HSE06 single point with band energies (24 atoms, 24 k-points, bands at 3 k-points): 48 s on 32 vCPUs (AMD EPYC).", "HSE06 single point, 3 runs (48 atoms, cell with vacuum): from 24 min (3 k-points) to 41 min (4 k-points) on 16 vCPUs (AMD EPYC), summing to 92 min.", "HSE06 single point (120 atoms, 1 k-point, cell with vacuum): 52 min on 32 vCPUs (Intel Xeon).", "Together these used 70 vCPU-hours.", "These runs were for 4 cuts of its faces together."]}}